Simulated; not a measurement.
{"formula": "LaCuOS", "space_group": "P4/nmm", "property": "relaxed structure and ground state", "method": {"name": "PBE0", "program": "dft", "in_general": "The crystal is relaxed with density functional theory in a plane-wave PAW code, using PBE0, a hybrid functional with a quarter of exact exchange, with spin. DFT starts from a learned potential's guess (PET-MAD or PET-OMat) where that lies near the starting structure, and from the starting structure too where the guess goes far. A few collinear magnetic orders are tried wherever a moment survives, and the relaxation keeps the starting symmetry unless such an order lowers it. All this is at 0 K, for perfectly ordered crystals, without zero-point energy, spin–orbit coupling, a Hubbard U or long-range dispersion forces. Here r²SCAN relaxes each crystal first and searches its magnetic orders. PBE0 then relaxes it again on a coarser k-mesh, and its energy is corrected to the usual mesh by the change that r²SCAN shows between the two. In HSE06, where we tested it, that leaves an error of about 2 meV per atom in an insulator, and up to 20 in a metal. Where both functionals give a crystal no moments and a gap of over 0.15 eV, and r²SCAN shows that the coarser mesh displaces its structure, that is corrected in the same way."}, "values": {"volume_Å3_per_atom": 16.97, "density_g_per_cm3": 6.13, "formation_energy_eV_per_atom": -2.251, "band_gap_eV": 3.7, "least_direct_gap_eV": 3.7, "magnetic_order": "none"}, "structure": {"origin_choice": 2, "cell": {"a": 3.983, "c": 8.555}, "sites": [["La", "2c", 0.25, 0.25, 0.3536], ["Cu", "2a", 0.75, 0.25, 0], ["O", "2b", 0.75, 0.25, 0.5], ["S", "2c", 0.25, 0.25, 0.8386]], "relaxed_in": "PBE0", "starting_structure": "a measured one from the Crystallography Open Database", "before_relaxation": {"space_group": "P4/nmm", "origin_choice": 2, "cell": {"a": 3.996, "c": 8.517}, "sites": [["La", "2c", 0.25, 0.25, 0.3522], ["Cu", "2a", 0.75, 0.25, 0], ["O", "2b", 0.75, 0.25, 0.5], ["S", "2c", 0.25, 0.25, 0.839]]}}, "measured": ["Measured at an unlisted temperature: a = 3.996 Å and c = 8.517 Å (Ueda and Hosono, Thin Solid Films 411, 115, 2002; COD 1532334). The relaxed volume is 0.2% smaller. In the measured cell, the relaxed fractional coordinates put every atom within 0.02 Å of its measured place."], "notes_on_the_results": {"notes": ["Relaxed LaCuOS: space group P4/nmm, 8 atoms in the primitive cell, 16.97 Å³ per atom, 6.13 g/cm³", "Neighbours: La has 4 O at 2.35 Å and 4 S at 3.26 Å. Cu has 4 S at 2.42 Å and 4 Cu at 2.82 Å [CuS₄ tetrahedron]. O has 4 La at 2.35 Å. S has 4 Cu at 2.42 Å and 4 La at 3.26 Å. The shortest La–Cu distance is 3.62 Å and La–La 3.77 Å.", "Formation energy: −2.251 eV per atom, from double hcp La (space group P6_3/mmc), fcc Cu (space group Fm-3m), O₂ molecules and orthorhombic S₈ (space group Fddd).", "Magnetism: no moments.", "r²SCAN had relaxed the crystal to 16.90 Å³ per atom.", "Band gap (PBE0): 3.70 eV, direct, at Γ. On this structure r²SCAN's gap is 2.01 eV, and direct."]}, "run_times": {"this_calculation": ["r²SCAN single point, 4 runs (8 atoms): from 7 s (64 k-points, spin-polarised) to 11 s (294 k-points) on 4 vCPUs (Intel Xeon), summing to 34 s.", "r²SCAN relaxation (8 atoms, 64 k-points, 5 steps): 8 s on 4 vCPUs (Intel Xeon).", "PBE0 relaxation (8 atoms, 75 k-points, 5 steps): 44 s on 16 vCPUs (Intel Xeon).", "r²SCAN single point with band energies, 2 runs (8 atoms, 64 k-points): 8 s (bands at 3 k-points) and 15 s (bands at 63 k-points) on 4 vCPUs (Intel Xeon).", "PBE0 single point with band energies (8 atoms, 64 k-points, bands at 1 k-point): 31 s on 16 vCPUs (Intel Xeon).", "Together these used 24 vCPU-minutes."]}}